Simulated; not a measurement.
{"property": "capture of carriers at a defect's level", "host": "Hf₀.₅Zr₀.₅O₂ in hafnia's polar orthorhombic form, with Hf and Zr in alternate (001) planes", "formula": "HfZrO4", "space_group": "Pc", "defect": "a vacancy of O", "symbol": "v_O", "level": "(0/-1)", "lies_on": "site 3 of O's 4 kinds (2 Hf and 2 Zr at a mean 2.19 Å in the crystal)", "series": ["Capture at the levels of v_O in Hf₀.₅Zr₀.₅O₂ in hafnia's polar orthorhombic form, with Hf and Zr in alternate (001) planes", "Capture at the (0/-1) level of v_O in Hf₀.₅Zr₀.₅O₂ in hafnia's polar orthorhombic form, with Hf and Zr in alternate (001) planes, alone and with a neighbouring defect", "Capture at the (0/-1) level of defects on a site of O in Hf₀.₅Zr₀.₅O₂ in hafnia's polar orthorhombic form, with Hf and Zr in alternate (001) planes", "Capture at the (0/-1) level of a vacancy on an anion's site, in several hosts"], "method": "Every value is calculated by DFT, and not measured, in our plane-wave PAW DFT code. Each is under its method's name: the screened hybrid HSE06; DD-r²SCAN, which is r²SCAN with a share of 1/ε∞ = 0.205 of unscreened exact exchange; the middle-range hybrid HISS; or plain r²SCAN, whose gap is too narrow. The cell has 144 sites, on r²SCAN's lattice, with one mean-value k-point and smooth cutoffs centred on 510 eV (HSE06 and HISS) and 540 eV (DD-r²SCAN and r²SCAN). Each charge's start came from a search of many sites, shapes and spins in r²SCAN and HSE06, on an earlier build. HSE06 relaxed those starts. To find two states that a downhill path joins, one charge's structure is then given the other charge and relaxed. Each method relaxed both states at those spins, and followed each along the line through the minima, with closed shells kept unpolarised. Lower electronic states were searched for at both minima's structures, and not at the other points. The points take a looser SCF tolerance than the default, which moved a test's energy by under 0.2 meV. Where the carrier leaves its orbital on the defect, the difference of the two curves is extended as a straight line. Levels have Kumagai and Oba's correction (Phys. Rev. B 89, 195205), and count from that method's own band edges. The ions beyond the cell are added, as a second vibration that a point charge displaces, to the relaxation energies, Huang–Rhys factors, light, barriers and cross-sections. Cross-sections follow Alkauskas, Yan and Van de Walle (Phys. Rev. B 90, 075202), on each method's anharmonic curves. All take HSE06's electron–phonon coupling with the bands within 26 meV of the edge, uncorrected for the cell's charge, and a point charge's Sommerfeld factor at HSE06's harmonic mean mass. That analysis is by our own code. There is no spin–orbit coupling, dispersion term, vibrational entropy or narrowing of the gap by vibrations.", "lab_check": {"result": "This kind missed most of the marks that were set before it was compared with measurements. Only its levels passed. The figures are HSE06's, mostly for Si, Ge and GaN, and no gate oxide or silicon nitride was checked.", "levels": "Passed in HSE06 and DD-r²SCAN, and missed in the other two. 55 of 57 were found, and missed by 0.13 eV on average (10% of the gap), and by up to 0.67. DD-r²SCAN's missed by 0.13, HISS's by 0.18 and r²SCAN's by 0.28. Differences within a host missed by 0.14 eV, which is 90% of their mean size, though those over 0.2 eV had the right sign in 93% of pairs. The only three in oxides (Ga₂O₃ and ZnO) were all about 0.4 eV too shallow (34 to 71% of their depth). HSE06's gaps of GaN and AlN are 8% too narrow, and the other hybrids' 5 to 16% too wide. Oxides' gaps may be further off.", "relaxation_energies": "Missed. 20 were too large by 0.17 eV on average (53% of the measured mean), as an offset and not a factor, and the other hybrids' were larger still. In GaN about 0.07 eV of that comes from how the measured ones are defined. Changes within a host were good to 28%, and those over 0.1 eV had the right sign in 96% of pairs. Ten phonon energies were 37% too low, largely as they leave out the ions beyond the cell.", "light": "Missed. All 16 energies were too low, by 0.45 eV on average (17%; DD-r²SCAN's missed by 12% and HISS's by 11%) and by up to 1.3 in ZnO, though changes over 0.2 eV within a host all had the right sign. Ten widths in GaN were within 11% on average, but their order was unreliable.", "cross_sections": "Missed badly. 30 of 44 got a value. The 16 that release under three times their relaxation energy were off by a median factor of 10, and by up to 10⁵. The other 14 were off by a median factor of about 6,000, and by up to 10¹⁰ or more, nearly all too low, as were all 7 at attractive centres.", "barriers": "Missed. The cross-sections' own had a value for only 11, which missed by 0.02 eV on average, or as much as their size. Of the 16 classical barriers on the curves, 8 were under 0.1 eV, and the rest were 0.12 to 2.3 eV. So a high barrier or a small cross-section here doesn't show that the real capture is slow."}, "known_error": "A random sample, of 69 levels of 25 defects, was repeated in HSE06 in a cell about twice as large, at one k-point. In gaps over 2 eV the levels moved by 0.3% of the gap on average, the relaxation energies by 1.5% of their mean and the barriers by 5% of theirs. In narrower gaps those were 1.3%, 7% and 27%, the last mostly in a few cases. Cross-sections typically moved under twofold, but at worst by over 10⁵ (in Ge). By the later, fuller set of those repeats, about one in nine distances between the minima, and one in seven Huang–Rhys factors, moved by 10% or more. Searching 26 crossings in all coordinates changed their barriers by about 20% of their mean, and lowered 5 by over 0.1 eV. In a small cell, VASP's HSE06 repeated 172 sums of the two relaxation energies to 0.3% of their mean in the wider gaps, and to 0.5% in the narrower. In one more it ended in another electronic state, and was 55% higher. A barrier that rests on an extended curve is rough. Searching 61 defects again, with three times the random moves, found a lower state at 7 of their 183 stable charges (4%).", "definitions": "Q is the mass-weighted distance along the straight line from the higher charge's minimum (x = 0) to the lower's (x = 1). A charge's relaxation energy is its energy at the other's structure above its own minimum. Its phonon energy is from the cell's curvature along Q about that minimum, and its Huang–Rhys factor counts the phonons in its relaxation. A barrier on the curves is the least classical energy at which the two states meet, with the carrier at its band's edge. Tunnelling or a crossing off the line can make a real activation energy far lower, and a repulsive centre's field adds to it. Marcus's is (released − λ)²/4λ, for the mean relaxation energy λ, where the two are within twofold. A capture is inverted if it releases more than the final charge's relaxation energy. Light's energies are vertical ones, between the level and that band's edge. They're given where they lie in the gap and both charges keep the carrier on the defect, and don't show that it glows. A width is at half height, for a Gaussian. It takes one vibration along the line for all those in the cell, and so is narrower than they would give wherever soft and stiff ones both take part. A cross-section is for direct capture by many phonons alone, into one final structure, and is the coefficient over √(3kT/m), with the density-of-states mass. It leaves out capture through excited or hydrogen-like states, other vibrations, Auger capture and light, so a real one can be far larger. The carrier is taken to be in its band, though many oxides trap holes by themselves. A host's atom between the sites, with an empty site beside it, has sometimes just swung aside by about 1 Å, with its bonds whole. A small v is a vacancy.", "notes_with_values_in_HSE06_unless_they_name_another_method": ["In this host HSE06 traps a hole with no defect, about 0.35 eV from its band's edge. So a defect binds one only by as much as its level is deeper than that.", "Some of these results are doubtful; see the notes after them."], "band_gap_eV": {"HSE06": 5.62, "DD-r²SCAN": 6.33, "HISS": 6.49, "r²SCAN": 4.47}, "level_above_valence_band_eV": {"HSE06": 5.08, "DD-r²SCAN": 5.47, "HISS": 5.81, "r²SCAN": 4.23}, "distance_between_the_minima_u½Å": {"HSE06": 2.17, "DD-r²SCAN": 2.22, "HISS": 2.24, "r²SCAN": 2.06}, "longest_move_of_an_atom_Å": {"HSE06": 0.13, "DD-r²SCAN": 0.13, "HISS": 0.14, "r²SCAN": 0.12}, "part_of_each_relaxation_energy_from_ions_beyond_the_cell_eV": 0.29, "states": [{"charge": 0, "net_spin_μB": 0, "structure_in_HSE06": "A 4-fold site of O is empty.", "relaxation_energy_eV": {"HSE06": 0.85, "DD-r²SCAN": 0.89, "HISS": 0.93, "r²SCAN": 0.78}, "phonon_energy_meV": {"HSE06": 31, "DD-r²SCAN": 32, "HISS": 32, "r²SCAN": 31}, "Huang_Rhys_factor": {"HSE06": 21.0, "DD-r²SCAN": 23.0, "HISS": 23.0, "r²SCAN": 19.0}}, {"charge": -1, "net_spin_μB": 1, "structure_in_HSE06": "A 4-fold site of O is empty.", "relaxation_is_a_rough_one_from_an_extended_curve_in": "HSE06 and r²SCAN", "relaxation_energy_eV": {"HSE06": 0.74, "DD-r²SCAN": 0.77, "HISS": 0.8, "r²SCAN": 0.67}, "phonon_energy_meV": {"HSE06": 30, "DD-r²SCAN": 30, "HISS": 31, "r²SCAN": 28}, "Huang_Rhys_factor": {"HSE06": 19.0, "DD-r²SCAN": 19.0, "HISS": 20.0, "r²SCAN": 17.0}}], "electron_capture": {"reaction": "v_O(0) + e⁻ → v_O(-1)", "centre": "neutral", "energy_released_eV": {"HSE06": 0.53, "DD-r²SCAN": 0.86, "HISS": 0.68, "r²SCAN": 0.24}, "barrier_rests_on_an_extended_curve_in": "HSE06, DD-r²SCAN and r²SCAN", "barrier_on_the_curves_eV": {"HSE06": 0.02, "DD-r²SCAN": 0.0, "HISS": 0.01, "r²SCAN": 0.07}, "Marcus's_barrier_eV": {"HSE06": 0.02, "DD-r²SCAN": 0.0, "HISS": 0.01, "r²SCAN": 0.08}, "emitted_light_eV": {"DD-r²SCAN": 0.1}, "absorbed_light_that_frees_the_carrier_eV": {"HSE06": 1.38, "DD-r²SCAN": 1.75, "HISS": 1.61, "r²SCAN": 1.01}, "doubts_on_the_cross_section": "A value over 2.4e-14 cm² passes what s-wave scattering allows at 300 K, so it only shows that the capture is very fast.", "direct_multiphonon_cross_section_at_300_K_cm²": {"HSE06": 2e-14, "DD-r²SCAN": 3.8e-14, "HISS": 3.2e-14, "r²SCAN": 2.1e-15}, "its_range_among_the_hybrids_in_decades": 0.3, "in_HSE06": {"coupling_eV_per_u½Å": 0.049, "coupling_taken_at": "v_O(-1)", "Sommerfeld_factor_at_300_K": 1.0, "coefficient_at_300_K_cm³_per_s": 1.8e-07, "cross_section_cm²": {"150 K": 3.1e-14, "450 K": 1.6e-14}, "its_activation_energy_near_300_K_eV": -0.02}}, "hole_capture": {"reaction": "v_O(-1) + h⁺ → v_O(0)", "centre": "attractive", "energy_released_eV": {"HSE06": 5.08, "DD-r²SCAN": 5.47, "HISS": 5.81, "r²SCAN": 4.23}, "barrier_on_the_curves_eV": {"HSE06": "over 2.5", "DD-r²SCAN": "over 2.5", "HISS": "over 2.5", "r²SCAN": "over 2.5"}, "Marcus's_barrier_eV": {"HSE06": "over 2.5", "DD-r²SCAN": "over 2.5", "HISS": "over 2.5", "r²SCAN": "over 2.5"}, "emitted_light_eV": {"HSE06": 4.24, "DD-r²SCAN": 4.58, "HISS": 4.88, "r²SCAN": 3.45}, "its_width_at_0_K_eV": {"HSE06": 0.49, "DD-r²SCAN": 0.5, "HISS": 0.51, "r²SCAN": 0.47}, "absorbed_light_that_frees_the_carrier_eV": {"DD-r²SCAN": 6.23}, "doubts_on_the_cross_section": "In HSE06 the capture releases over three times its relaxation energy, where one vibration gives far too little, and other routes usually take over. An attractive centre often captures much faster through its hydrogen-like states.", "direct_multiphonon_cross_section_at_300_K_cm²": {"HSE06": "under 1e-24", "DD-r²SCAN": "under 1e-24", "HISS": "under 1e-24", "r²SCAN": "under 1e-24"}, "in_HSE06": {"coupling_eV_per_u½Å": 0.0087, "coupling_taken_at": "v_O(-1)", "Sommerfeld_factor_at_300_K": 9.0}}, "agreement_between_methods": {"the_level_lies": {"in the gap's upper half": "HSE06, DD-r²SCAN, HISS and r²SCAN"}, "the_lower_barrier_on_the_curves_is": {"the electron's": "HSE06, DD-r²SCAN, HISS and r²SCAN"}, "the_electron's_capture_is": {"not inverted": "HSE06, HISS and r²SCAN", "inverted": "DD-r²SCAN"}, "the_hole's_capture_is": {"inverted": "HSE06, DD-r²SCAN, HISS and r²SCAN"}, "range_of_λ_among_the_hybrids_as_percent_of_its_mean": 9}, "atoms_in_HSE06": {"orbital_that_takes_the_carrier": "By Löwdin's projections at x = 0.5 and one k-point, which can make like atoms differ, it has 28% on Zr2 (mostly d), 26% on Zr1 (mostly d), 11% on Hf1 (mostly d) and 10% on Hf2 (mostly d), and 4% on the half of the atoms that is furthest from the defect.", "bonds_and_near_distances_that_change_most_Å_from_0_to_-1": ["Zr1–Zr2 3.496 → 3.329", "Hf1–Zr2 3.382 → 3.258", "Hf2–Zr2 3.508 → 3.388", "Zr2–O9 2.305 → 2.422", "Hf3–O4 2.329 → 2.233", "Zr2–O12 2.060 → 2.153", "Zr1–O10 2.196 → 2.257", "Zr1–O8 2.048 → 2.102", "Hf2–O11 2.109 → 2.162"], "shortest_distances_between_a_vacancy's_neighbours_Å": ["Hf–Zr 3.38 → 3.26 (3.43 in the perfect crystal)", "Hf–Zr 3.42 → 3.32 (3.48 in the perfect crystal)", "Zr–Zr 3.50 → 3.33 (3.54 in the perfect crystal)", "Hf–Zr 3.51 → 3.39 (3.48 in the perfect crystal)", "Hf–Hf 3.58 → 3.55 (3.53 in the perfect crystal)", "Zr–Hf 3.90 → 3.83 (3.90 in the perfect crystal)"], "columns": "atom | place at x = 0, in Å from the defect's middle | move to x = 1, in Å | moments at x = 0 and 1, in μB | Bader charges likewise", "nearest_atoms": ["Zr1 | -1.35 0.97 -1.26 | 0.03 -0.06 0.05 | 0.00 0.21 | 2.44 2.33", "Hf1 | -1.07 -1.36 1.22 | 0.00 0.02 -0.01 | 0.00 0.09 | 2.15 2.10", "Zr2 | 1.24 -1.38 -1.25 | -0.10 0.05 0.07 | 0.00 0.31 | 2.54 2.29", "Hf2 | 1.61 1.02 1.28 | 0.00 -0.03 -0.04 | 0.00 0.12 | 2.65 2.51", "O1 | 0.19 -0.01 2.44 | -0.01 0.01 0.01 | 0.00 0.00 | -1.41 -1.41", "O2 | 0.21 0.02 -2.46 | -0.02 0.00 -0.05 | 0.00 0.03 | -1.41 -1.42", "O3 | 0.68 -2.35 0.55 | 0.00 0.00 0.03 | 0.00 0.01 | -1.40 -1.40", "O4 | 2.56 -0.33 -0.01 | 0.09 -0.04 0.01 | 0.00 0.02 | -1.41 -1.41", "O5 | -2.62 -0.38 0.00 | -0.03 0.02 0.02 | 0.00 0.01 | -1.40 -1.40", "O6 | 0.66 2.63 0.49 | 0.03 0.06 0.06 | 0.00 0.02 | -1.39 -1.40", "O7 | -0.52 -2.39 -2.03 | 0.01 -0.08 -0.09 | 0.00 0.03 | -1.37 -1.37", "O8 | -0.52 2.69 -2.02 | 0.02 0.00 0.01 | 0.00 0.01 | -1.37 -1.38", "O9 | 2.85 -0.36 -2.55 | 0.01 0.03 -0.02 | 0.00 0.00 | -1.39 -1.38", "O10 | -3.16 1.98 -1.99 | 0.01 0.00 0.00 | 0.00 0.00 | -1.36 -1.36", "O11 | 2.11 2.00 3.08 | -0.01 -0.01 0.01 | 0.00 0.01 | -1.37 -1.37", "O12 | 2.10 -3.09 -2.01 | 0.01 0.01 0.02 | 0.00 0.01 | -1.37 -1.38", "Hf3 | 4.21 -1.37 1.27 | 0.00 0.01 -0.01 | 0.00 0.01 | 2.78 2.77"]}, "curves_in_HSE06": {"columns": "x | Q in u½Å | the cell's energy in eV above its own minimum, of v_O(0) | of v_O(-1). Brackets mark a point that the curve leaves out, as one charge's electrons are changing their state there or before it, and a dash one that wasn't obtained.", "points": ["-2.21 | -4.79 | 2.589 | –", "-1.61 | -3.50 | 1.395 | –", "-1.05 | -2.28 | 0.597 | –", "-0.50 | -1.09 | 0.138 | (0.668)", "0.00 | 0.00 | 0.000 | (0.427)", "0.25 | 0.54 | 0.035 | 0.258", "0.50 | 1.09 | 0.139 | 0.120", "0.75 | 1.63 | 0.315 | 0.031", "1.00 | 2.17 | 0.562 | 0.000", "1.54 | 3.34 | 1.343 | 0.152", "2.06 | 4.47 | 2.432 | 0.612", "2.58 | 5.60 | 3.863 | 1.409", "3.12 | 6.78 | 5.708 | 2.607"]}, "host_crystal": {"primitive_cell_Å": ["0.0000 5.0511 0.0000", "-0.0077 0.0000 5.0781", "5.2654 0.0000 -0.0080"], "supercell_matrix": [[-2, 1, -1], [1, -2, -1], [-1, -2, 1]], "nearest_image_Å": 12.5, "means_over_directions_in_r²SCAN": {"optical_permittivity": 4.88, "static_permittivity": 23.6, "mean_longitudinal_optical_phonon_meV": 83}, "masses_of_one_band_and_valley_in_HSE06": {"electron": {"density_of_states": 1.8, "harmonic_mean": 1.8}, "hole": {"density_of_states": 2.5, "harmonic_mean": 1.7}}}, "notes_on_the_results": {"notes_with_values_in_HSE06_unless_they_name_another_method": ["This v_O(0) lies 0.03 eV above the lowest that was found at that charge, which lies on site 4 of O's 4 kinds (2 Hf and 2 Zr at a mean 2.19 Å in the crystal). The level between the two charges' lowest states, which needs a change of site, is at 5.11 eV from the valence band's edge."]}, "run_times": ["HSE06 relaxation and search for lower electronic states in our DFT code, 2 runs (143 atoms): 37 to 51 s each on one H200.", "HSE06 relaxation and search for lower electronic states in our DFT code (143 atoms): 31 s on one H100.", "HSE06 in our DFT code: both charges' relaxations, the points of both curves, and the searches for lower electronic states (143 atoms): 188 s on one H200.", "HSE06 relaxation of the perfect supercell, and band edges in the primitive cell, in our DFT code (144 atoms): 24 s on one H200.", "HSE06 electron–phonon couplings with the band edges in our DFT code (143 atoms): 140 s on one H200.", "DD-r²SCAN in our DFT code: both charges' relaxations, the points of both curves, and the searches for lower electronic states (143 atoms): 301 s on one H200.", "DD-r²SCAN relaxation of the perfect supercell, and band edges in the primitive cell, in our DFT code (144 atoms): 24 s on one H200.", "HISS in our DFT code: both charges' relaxations, the points of both curves, and the searches for lower electronic states (143 atoms): 261 s on one H200.", "HISS relaxation of the perfect supercell, and band edges in the primitive cell, in our DFT code (144 atoms): 34 s on one H200.", "r²SCAN in our DFT code: both charges' relaxations, the points of both curves, and the searches for lower electronic states (143 atoms): 1,452 s on 32 vCPUs (Intel Xeon).", "r²SCAN relaxation of the perfect supercell, and band edges in the primitive cell, in our DFT code (144 atoms): 17 s on 32 vCPUs (AMD EPYC)."]}